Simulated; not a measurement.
{"formula": "CaBeCl4", "space_group": "I4_1/amd", "property": "effective masses", "method": {"name": "r²SCAN without spin–orbit coupling or phonons, as the bare bands' conductivity masses, averaged over each edge's carriers at 300 K", "program": "The DFT code and BoltzTraP2 26.3.1", "known_error": "In our tests against HSE06 with spin–orbit coupling, r²SCAN's mean masses were 8% off for the electrons of 12 semiconductors and 13% off for the holes of nine, which were mostly too light."}, "notes": ["A carrier's mass is the harmonic mean over directions.", "The distance to the next band is the least at one k-point, among the states within 0.1 eV of the edge.", "Coordinates of k are in the reciprocal axes of the conventional cell.", "The remaining notes are on the crystal's structure and ground state.", "The gap of a halide in r²SCAN is typically 25 to 35% too narrow, by our tests."], "caution": "Some of these results are doubtful; see the notes after them.", "structure": {"origin_choice": 2, "cell": {"a": 8.733, "c": 7.395}, "sites": [["Ca", "4a", 0, 0.75, 0.125], ["Be", "4b", 0, 0.25, 0.375], ["Cl", "16h", 0, 0.0691, 0.2037]], "relaxed_in": "r²SCAN", "starting_structure": "a calculated one from the Alexandria database"}, "values": {"electron_mass_mₑ": 3.0, "electron_masses_by_direction_mₑ": {"in the ab plane": 2.1, "along c": 17}, "electron_density_of_states_mass_mₑ": 11, "effective_density_of_conduction_states_at_300_K_per_cm3": 8.6e+20, "conduction_bottom_at": "zone-boundary point k = (0.5, 0.5, 0)", "distance_to_the_next_conduction_band_eV": 0.0, "hole_mass_mₑ": 3.0, "hole_masses_by_direction_mₑ": {"in the ab plane": 2.5, "along c": 4.4}, "hole_density_of_states_mass_mₑ": 4.4, "effective_density_of_valence_states_at_300_K_per_cm3": 2.3e+20, "valence_top_at": "near k = (0, 0, 0.25)", "distance_to_the_next_valence_band_eV": 0.04}, "ground_state": {"method": "r²SCAN", "program": "dft", "energy_above_hull_meV_per_atom": 21, "magnetic_order": "none"}, "notes_on_the_results": {"notes": ["HSE06 puts the conduction bottom at Γ, so the electrons' masses may differ from these."]}, "run_times": {"this_property": ["r²SCAN single point with band energies, 3 runs (12 atoms, 32 k-points): from 6 s (bands at 2 k-points) to 14 s (bands at 27 k-points) on 4 vCPUs (Intel Xeon), summing to 28 s.", "r²SCAN single point with band energies, 4 runs (12 atoms, 32 k-points): from 23 s (bands at 198 k-points) to 29 s (bands at 320 k-points) on 16 vCPUs (Intel Xeon), summing to 1.8 min.", "BoltzTraP2, band interpolation and Boltzmann transport (12 atoms, 15 bands, 352 irreducible k-points): 13 s on 4 vCPUs (AMD EPYC).", "Together these used 31 vCPU-minutes."]}}